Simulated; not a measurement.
{"fragment": "CH2CH2I", "formula": "C2H4I", "covered_by": "cymene*, 1 in the cell, or 0.6 a nm²", "abbreviations": {"cymene": "p-cymene, C10H14"}, "face": "Ru(0001)", "about": "Part of a network of reactions for the thermal atomic layer deposition of Ru on itself. The slab was cut from the crystal at rev-vdW-DF2's lattice (a = 2.711, c = 4.276 Å), and is 6.4 Å thick, with its lowest 50% of atoms held. In rev-vdW-DF2's tests of this slab with Cl, CO and an adatom, a finer k-mesh than the energies' moved an energy of adsorption by up to 0.01 eV (0.5%), a wider cell (where the site was the same) by 0.01 eV (0.6%), and more held layers by 0.07 eV (3.3%), where the percentages are of those energies' mean size.", "method": "Plane-wave PAW DFT in our DFT code. rev-vdW-DF2 made the structures and vibrations, from starts that learned potentials proposed, and r²SCAN+rVV10, optB88-vdW and RPBE are single points on those structures. optB88-vdW is close kin to rev-vdW-DF2, so their agreement shows little. RPBE has no dispersion, so it binds large fragments too weakly, to the slab and to each other. A star marks what is adsorbed. Energies are electronic, with no zero-point energy unless they say so. PET-MAD ran with D3 dispersion. The slab is Ru100, with its lowest 50 atoms held, in a cell of 1.59 nm² by 25 Å, with a dipole correction. Its k-mesh is 2×2 shifted for structures and 3×3 shifted for energies, which are extrapolated from a Gaussian smearing of 0.2 eV. Each energy had a search for lower electronic states. rev-vdW-DF2's also tested for a magnet, and the other methods have spin only where it found one. In a bond or a structure the slab's atoms are marked (s) and the layer's (l), and z is from the slab's highest atom under the layer alone. Atoms count as bonded within 1.22 times the sum of their covalent radii plus 0.1 Å, and hollows of different stacking aren't told apart. The layer's copies are spectators, and whatever the equation names is added to them. Every structure has that same count, which stay whole on the slab but are arranged anew, and its energy is taken against the layer alone, as its own search arranged it, which needn't be the lowest way. What is added can squeeze the spectators into the rest of a small cell, which can cost more than on a wide face at this coverage. Only a metal atom that is added, bare or in a complex, may bond to spectators, and not if one of its ligands is their like. Any other bond to one counts as another species, and so as another step. Whether such a layer would form, or last at a process's temperature, isn't tested here.", "the_layer_alone_in_rev-vdW-DF2": {"copies_by_their_bonds": {"C to 1 Ru (×5); H to 1 Ru": 1}}, "known_errors": ["Against 9 binding energies of H, O and small molecules on Ru, Rh and Ir, derived from measurements, the mean absolute error was 0.33 eV (29% of the mean size) in rev-vdW-DF2, 0.49 (43%) in r²SCAN+rVV10, 0.33 (29%) in optB88-vdW and 0.29 (25%) in RPBE. In rev-vdW-DF2, all of them were too strong. RPBE's error is mostly that of NH₃ and two alkanes, which it binds too weakly or not at all. In rev-vdW-DF2, 7 differences between them of over 0.2 eV (0.61 on average) were 25% off, and 100% had the right sign. So rev-vdW-DF2 missed our pass mark (0.2 eV and 25%, with differences under 50% off and 85% right in sign). Trends between faces are barely tested. No measured case had a halogen, a precursor or a large ligand, or was on Mo or a compound.", "That check is of clean faces. Among spectators only two values were checked, water's binding among O on Ru and CO's barrier to burning among O on Rh (with 0.44 of a layer, against the measured 0.5), and the mean absolute error was 0.18 eV (20% of the mean size) in rev-vdW-DF2, 0.33 (37%) in r²SCAN+rVV10, 0.18 (21%) in optB88-vdW and 0.27 (30%) in RPBE. These are too few for a pass.", "A lower arrangement may exist. A fragment that is no step's reactant has seldom had such a start.", "Of 161 random states and tops on covered faces, a search twice as long from another seed found one lower by over 0.1 eV for 29 (18%), by 1.12 eV at most, and only a higher one for 25. It found one for 1 of the 2 that had none.", "In 14 random cases with no spin in the narrower cells, VASP's r²SCAN+rVV10 gave the saddles' heights over their two ends within 0.008 eV of this program's on average (1.0% of their mean size), and 0.04 eV at worst."], "search": "The learned potential PET-MAD relaxed 69 starts, and then 32 changes to the lowest. Some were set aside, as it broke up (32 starts). Another learned potential relaxed the lowest again. DFT relaxed 4 of the proposed structures.", "outcome": "No minimum was found in which it and the layer both stay whole, with no bond between them that would count as another species. In rev-vdW-DF2 the lowest of the starts that broke gave C2H4* + I*.", "run_times": ["a search for a fragment's layers with the learned potential PET-MAD (244 atoms): 3,726 s on 16 vCPUs (AMD EPYC).", "anneals by molecular dynamics, and relaxations with a learned potential, and not DFT (124 atoms): 136 s on one shared H100.", "relaxations with a learned potential, and not DFT, 2 runs (124 to 131 atoms): 2 to 4 s each on one shared H100.", "rev-vdW-DF2 relaxation of a slab in our DFT code, 9 runs (124 to 131 atoms): 252 to 2,789 s each on 16 vCPUs (AMD EPYC, Intel Xeon).", "a run of our DFT code that needed more memory (124 atoms): 637 s on 16 vCPUs (AMD EPYC).", "rev-vdW-DF2 single point on a slab in our DFT code, with a search for lower electronic states (124 atoms): 344 s on 32 vCPUs (AMD EPYC).", "a search for a fragment's poses with the learned potential PET-MAD (107 atoms): 1,117 s on 16 vCPUs (AMD EPYC).", "a search for a fragment's poses among spectators with the learned potential PET-MAD (131 atoms): 1,076 s on 16 vCPUs (Intel Xeon).", "r²SCAN+rVV10 single point on a slab in our DFT code, with a search for lower electronic states (124 atoms): 345 s on 16 vCPUs (AMD EPYC).", "optB88-vdW single point on a slab in our DFT code, with a search for lower electronic states (124 atoms): 95 s on 16 vCPUs (AMD EPYC).", "RPBE single point on a slab in our DFT code, with a search for lower electronic states (124 atoms): 77 s on 16 vCPUs (AMD EPYC).", "rev-vdW-DF2 single point on a slab in our DFT code, with a search for lower electronic states (124 atoms): 85 s on 16 vCPUs (AMD EPYC)."]}